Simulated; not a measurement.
{"formula": "CuGa2AsSe2", "space_group": "I-4m2", "property": "Seebeck coefficient against doping and temperature", "of": {"carriers": "electrons"}, "method": {"name": "Boltzmann equation at a constant relaxation time, on r²SCAN's bands with spin–orbit coupling", "program": "The DFT code and BoltzTraP2 26.3.1", "known_error": "In our tests on 18 doped crystals with gaps under 1 eV in r²SCAN, it missed 76 measured coefficients by 24 μV/K in the median, and nine in ten by under 100. Our checks add no k-points between the lines that a note describes, so a value can occasionally be off by several times what they show, above all where many bands cross near an edge, as in a supercell."}, "notes": ["The undoped values hang on the gap, and the coefficient above all on the assumption that electrons and holes have the same relaxation time. At 300 K they hold only for a perfect crystal, since a real one's defects can outnumber so few carriers.", "Each mass is that of one parabolic band with as many electrons and the same conductivity or Seebeck coefficient. Those are of the electrons alone, and count the undoped crystal's own among them.", "The values without an axis are for grains of all orientations side by side.", "While one sign of carrier conducts, the coefficient depends on how the relaxation time changes with energy, and not on its length. The second set of values has scattering in proportion to the density of states, which in doped crystals missed measurements by more, nearly always falling short, and sometimes had the wrong sign.", "Doping only moves the Fermi level in the static crystal's bands, which is crude at 10²¹ per cm³. Phonon drag and polarons are left out, and whether the crystal can be so doped or so heated isn't calculated.", "The remaining notes are on the crystal's structure and ground state.", "r²SCAN puts Cu's and Ag's filled d levels too high, so such a compound's gap is typically 0.6 to 1.1 eV too narrow, and can close."], "caution": "Some of these results are doubtful; see the notes after them.", "structure": {"cell": {"a": 3.963, "c": 16.921}, "sites": [["Cu", "2a", 0, 0, 0], ["Ga", "4e", 0, 0, 0.3337], ["As", "2c", 0, 0.5, 0.25], ["Se", "4f", 0, 0.5, 0.5803]], "relaxed_in": "r²SCAN", "starting_structure": "a calculated one, made by putting other elements into a structure from the Materials Project or the Crystallography Open Database and relaxing it with the learned potential PET-OMat"}, "values": {"net_doping_per_cm3": [1e+18, 1e+19, 1e+20, 1e+21], "seebeck_coefficient_microvolt_per_K": {"300 K": [-137, -52, null, null], "600 K": [-132, -103, null, null], "900 K": [-97, -127, -123, null]}, "seebeck_coefficient_with_scattering_by_density_of_states_microvolt_per_K": {"300 K": [-70, -7, null, null], "600 K": [-95, -25, null, null], "900 K": [-73, -45, 22, null]}, "seebeck_coefficient_by_axis_microvolt_per_K": {"a": {"300 K": [-135, -52, null, null], "600 K": [-128, -102, null, null], "900 K": [-91, -125, -127, null]}, "c": {"300 K": [-142, -54, null, null], "600 K": [-141, -105, null, null], "900 K": [-112, -131, -114, null]}}, "conductivity_over_relaxation_time_1e18_per_ohm_m_s": {"300 K": [0.4, 2.4, null, null], "600 K": [0.68, 2.3, null, null], "900 K": [1.7, 2.5, 11, null]}, "conductivity_over_relaxation_time_by_axis_1e18_per_ohm_m_s": {"a": {"300 K": [0.43, 2.5, null, null], "600 K": [0.73, 2.4, null, null], "900 K": [1.8, 2.6, 12, null]}, "c": {"300 K": [0.33, 2.1, null, null], "600 K": [0.58, 2.0, null, null], "900 K": [1.4, 2.2, 9.7, null]}}, "undoped_seebeck_coefficient_microvolt_per_K": {"300 K": -220, "600 K": -114, "900 K": -90}, "undoped_seebeck_coefficient_with_scattering_by_density_of_states_microvolt_per_K": {"300 K": -234, "600 K": -111, "900 K": -76}, "undoped_seebeck_coefficient_by_axis_microvolt_per_K": {"a": {"300 K": -216, "600 K": -109, "900 K": -83}, "c": {"300 K": -232, "600 K": -126, "900 K": -107}}, "undoped_conductivity_over_relaxation_time_1e18_per_ohm_m_s": {"300 K": 0.049, "600 K": 0.57, "900 K": 1.6}, "undoped_conductivity_over_relaxation_time_by_axis_1e18_per_ohm_m_s": {"a": {"300 K": 0.054, "600 K": 0.61, "900 K": 1.7}, "c": {"300 K": 0.039, "600 K": 0.48, "900 K": 1.4}}, "undoped_carriers_of_each_sign_per_cm3": {"300 K": 9.5e+16, "600 K": 1.7e+18, "900 K": 6.7e+18}, "fermi_level_above_the_conduction_band_bottom_eV": {"300 K": [0.06, 0.22, null, null], "600 K": [0.06, 0.2, null, null], "900 K": [0.12, 0.18, 0.48, null]}, "conductivity_mass_in_electron_masses": {"300 K": [0.071, 0.12, null, null], "600 K": [0.096, 0.13, null, null], "900 K": [0.13, 0.15, 0.25, null]}, "seebeck_mass_in_electron_masses": {"300 K": [0.054, 0.082, null, null], "600 K": [0.069, 0.088, null, null], "900 K": [0.099, 0.11, 0.33, null]}, "highest_power_factor_over_relaxation_time_1e10_W_per_m_K2_s": {"300 K": 0.76, "600 K": 6.0, "900 K": 19}, "doping_at_that_power_factor_per_cm3": {"300 K": 1e+18, "600 K": 9e+19, "900 K": 1e+20}, "seebeck_coefficient_at_that_power_factor_microvolt_per_K": {"300 K": -119, "600 K": -76, "900 K": -124}, "with_a_coefficient_of_at_least_100_microvolt_per_K": {"highest_power_factor_over_relaxation_time_1e10_W_per_m_K2_s": {"600 K": 2.4}, "doping_at_that_power_factor_per_cm3": {"600 K": 1e+19}, "seebeck_coefficient_at_that_power_factor_microvolt_per_K": {"600 K": -100}}, "gap_of_these_bands_eV": 0.15}, "ground_state": {"method": "r²SCAN", "program": "dft", "energy_above_hull_meV_per_atom": 12, "magnetic_order": "none"}, "notes_on_the_results": {"notes": ["The undoped crystal's own electrons and holes change the coefficient by 10 μV/K or more up to 10¹⁸ per cm³ at 600 K and up to 10¹⁹ at 900 K, and the second set's often at heavier doping and lower temperature too. Those values hang on the gap, and on giving electrons and holes the same relaxation time. r²SCAN usually makes a gap too narrow. HSE06 gives these bands a gap of 0.82 eV.", "The bands have a gap of 0.15 eV, against a gap of 0.19 eV without spin–orbit coupling.", "Within 0.3 eV of their bottom, the conduction bands have minima at Γ (one valley).", "The sums count the calculated bands' states within 1.2 eV of the band edges, with BoltzTraP2's limit on the Fermi function's argument (fd._FD_XMAX) set to 60. For the second set, our script finds the mean squared velocity at each energy in bins of 0.005 meV, on up to eight randomly shifted k-meshes.", "BoltzTraP2 interpolated the bands from 499 k-points that symmetry leaves distinct, and misses further points near the edges by about 1 meV. The crystal's lattice planes lie up to 8.5 Å apart, so each k-point near a band edge was put on a line of 16 across the zone, at right angles to those planes. As a check, the sums were repeated with lines of half as many, and with a Fourier series that is smoother from one line to the next, and on a coarser mesh of the interpolated bands, each time with other random shifts. That changes the given tables of Seebeck coefficients and conductivities by 4% or less, with a coefficient's size taken as at least 86 μV/K and at most 500.", "A null Seebeck coefficient at one doping is where the Fermi level would lie over 0.5 eV beyond the gap, which wasn't calculated.", "The highest power factor is sought among the dopings of 10¹⁷ to 10²¹ per cm³ that give the coefficient the carriers' own sign, and leave the Fermi level within 0.5 eV of the gap. At 600 and 900 K it is still rising at one of those limits. At 600 K its coefficient is under 100 μV/K in size, so the carriers' own conduction of heat would leave a poor thermoelectric."]}, "run_times": {"this_property": ["r²SCAN+SOC single point with band energies, 3 runs (6 atoms, 128 k-points): from 11 s (bands at 55 k-points) to 18 s (bands at 100 k-points) on 16 vCPUs (AMD EPYC), summing to 44 s.", "r²SCAN+SOC single point with band energies, 3 runs (6 atoms, 128 k-points): from 26 s (bands at 15 k-points) to 3.6 min (bands at 157 k-points) on 4 vCPUs, summing to 6.7 min.", "BoltzTraP2, band interpolation and Boltzmann transport, 4 runs (6 atoms, 8 bands): from 24 s to 72 s (both of those: 499 irreducible k-points) on 4 vCPUs (Intel Xeon), summing to 2.9 min.", "BoltzTraP2, band interpolation and search for valleys (6 atoms, 8 bands, 190 irreducible k-points): 9 s on 4 vCPUs (AMD EPYC).", "Together these used 51 vCPU-minutes."]}}